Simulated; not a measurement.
{"formula": "CsCdInTe3", "space_group": "C2/c", "property": "relaxed structure and ground state", "method": {"name": "LAK", "program": "VASP 6.6.1", "in_general": "The crystal is relaxed with density functional theory in VASP, a plane-wave PAW code, using LAK, a meta-GGA functional, with spin. DFT starts from a learned potential's guess (PET-MAD or PET-OMat) where that lies near the starting structure, and from the starting structure too where the guess goes far. A few collinear magnetic orders are tried wherever a moment survives, and the relaxation keeps the starting symmetry unless such an order lowers it. All this is at 0 K, for perfectly ordered crystals, without zero-point energy, spin–orbit coupling, a Hubbard U or long-range dispersion forces. VASP gives the energies, forces and stresses, and our own optimiser moves the atoms and the cell, with the stress corrected for the finite cutoff.", "caveats": ["Spin–orbit coupling, which is left out, may narrow this gap. In our tests on 257 tellurides, pooled over methods from PBE and r²SCAN to hybrids and G₀W₀, it took 0.2 eV off the gap in the median, and up to 0.6."]}, "structure": {"cell": {"a": 12.958, "b": 12.959, "c": 24.947, "beta": 97.54}, "sites": [["Cs", "8f", 0.0813, 0.3125, 0.0781], ["Cs", "8f", 0.1676, 0.0635, 0.4219], ["Cd", "4e", 0, 0.4401, 0.25], ["Cd", "4e", 0, 0.9348, 0.25], ["Cd", "8f", 0.2474, 0.3126, 0.7499], ["In", "8f", 0.0342, 0.3129, 0.8805], ["In", "8f", 0.2161, 0.0629, 0.6197], ["Te", "8f", 0.0733, 0.1875, 0.5497], ["Te", "8f", 0.099, 0.0705, 0.1792], ["Te", "8f", 0.1149, 0.4457, 0.6783], ["Te", "8f", 0.1352, 0.3048, 0.321], ["Te", "8f", 0.1518, 0.179, 0.8214], ["Te", "8f", 0.1767, 0.4376, 0.9505]], "relaxed_in": "LAK", "starting_structure": "a measured one from the Crystallography Open Database", "before_relaxation": {"space_group": "C2/c", "cell": {"a": 12.523, "b": 12.517, "c": 24.441, "beta": 97.38}, "sites": [["Cs", "8f", 0.0813, 0.3122, 0.0762], ["Cs", "8f", 0.1681, 0.0627, 0.4238], ["Cd", "4e", 0, 0.4395, 0.25], ["Cd", "4e", 0, 0.9357, 0.25], ["Cd", "8f", 0.2478, 0.3127, 0.75], ["In", "8f", 0.0321, 0.3124, 0.8782], ["In", "8f", 0.218, 0.0625, 0.6221], ["Te", "8f", 0.0756, 0.1875, 0.552], ["Te", "8f", 0.0979, 0.0718, 0.1795], ["Te", "8f", 0.1172, 0.4477, 0.6793], ["Te", "8f", 0.1331, 0.3033, 0.3205], ["Te", "8f", 0.1525, 0.1774, 0.8206], ["Te", "8f", 0.1746, 0.4374, 0.9479]]}}, "values": {"volume_Å3_per_atom": 43.26, "density_g_per_cm3": 4.75, "formation_energy_eV_per_atom": -0.839, "band_gap_eV": 1.65, "least_direct_gap_eV": 1.65, "magnetic_order": "none"}, "measured": ["Measured at an unlisted temperature: a = 12.523 Å, b = 12.517 Å, c = 24.441 Å and β = 97.38° (Li et al., Chemistry of Materials, 2013; COD 4001777). The relaxed volume is 9.3% larger. In the measured cell, the relaxed fractional coordinates put every atom within 0.07 Å of its measured place."], "notes_on_the_results": {"notes": ["Relaxed CsCdInTe₃: space group C2/c, 48 atoms in the primitive cell, 43.26 Å³ per atom, 4.75 g/cm³", "Neighbours: Cs1 and Cs2 have 8 Te (6 at 3.89 to 4.01 and 2 at 4.63 to 4.64 Å) and 2 Cs at 4.56 to 4.60 Å. Cd1, Cd2 and Cd3 have 4 Te at 2.88 to 2.91 Å [CdTe₄ tetrahedron, angles 105 to 118°]. In1 and In2 have 4 Te at 2.84 to 2.88 Å [InTe₄ tetrahedron, angles 106 to 118°]. Te1 and Te6 have 2 In at 2.87 to 2.88 Å (106° apart) and 4 Cs (2 at 3.89 to 3.91 and 2 at 4.63 to 4.64 Å). Te2, Te3, Te4 and Te5 have 1 In at 2.84 to 2.85 Å, 2 Cd at 2.88 to 2.91 Å and 2 Cs at 4.00 to 4.01 Å.", "Formation energy: −0.839 eV per atom, from bcc Cs (space group Im-3m), hcp Cd (space group P6_3/mmc), tetragonal In (space group I4/mmm) and trigonal Te (space group P3_121).", "Magnetism: no moments survive from a start with parallel spins.", "Band gap (LAK): 1.65 eV, direct, at Γ. Spin–orbit coupling, which is left out, may narrow this gap. In our tests on 257 tellurides, pooled over methods from PBE and r²SCAN to hybrids and G₀W₀, it took 0.2 eV off the gap in the median, and up to 0.6."]}, "run_times": {"this_calculation": ["The learned potential PET-MAD, first guess at the structure, which DFT may not use (48 atoms): 14 s on 4 vCPUs (AMD EPYC).", "VASP, LAK single point (48 atoms, 4 k-points, spin-polarised, light settings): 33 min on 16 vCPUs (Intel Xeon).", "The learned potential PET-OMat, finite-difference Hessian to precondition DFT's relaxation, 2 runs (48 atoms): 18 to 21 s each on 4 vCPUs (AMD EPYC).", "VASP, LAK relaxation (48 atoms, 4 k-points, 10 steps): 3.6 h on 16 vCPUs (AMD EPYC).", "VASP, LAK relaxation (48 atoms, 15 k-points, 7 steps): 2.4 h on 32 vCPUs (AMD EPYC).", "VASP, LAK single point with band energies (48 atoms, 9 k-points, bands at 38 k-points): 1.8 h on 16 vCPUs (Intel Xeon).", "Together these used 171 vCPU-hours."]}}